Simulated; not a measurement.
{"material": "amorphous SiO₂/largely crystalline HfO₂ with an oxide layer of 75% Gd and 25% In", "family": "dipole layers between amorphous silica and largely crystalline hafnia", "design": {"dopant": "Gd", "codopant": "In", "share": 25}, "added_cations_1e14_per_cm2": {"Gd": 5.44, "In": 1.81}, "method": "Learned potentials made this structure. NEP89 quenched the two films, and PET-MAD relaxed them, and then, with every mass set to 25 u, melted the middle of the stack at 5000 K, held it at 3200 K for 4.5 ps, cooled it to 1400 K in 9 ps and then to 100 K, and relaxed it. r²SCAN in VASP at 420 eV (PAW, Γ point, dipole correction) then relaxed it for up to 12 steps, towards 0.12 eV/Å. Atoms tagged 0 stayed where the potentials put them, and those tagged 2 moved as one body. A threshold shift is the vacuum step of a blank, which is the same stack with a layer of HfO₂, less this stack's. The learned potential is poor for open 4f shells, so it melted Y in place of Gd, and only the DFT relaxation tells the two apart. There Gd is trivalent, with its 4f electrons held in the core, so their levels are left out of the gap. Our DFT code has no PAW file of Eu, Gd or Yb with 4f in the core, so VASP calculated these cells. The undoped ones are our DFT code's.", "check_against_measurements": "This method missed its check: for six elements, differences between mean shifts were 0.32 V off, where 0.25 was allowed and predicting no change gives 0.44. That supports a large change's direction, and not its size. The other quantities are unchecked. Measured with Gd alone, in other stacks: about −0.35 V from a cap of unknown dose, though +0.11 V without the gate's silicon overlayer (Caraveo-Frescas et al., Applied Physics Letters, 2012). No measured shift was compared for In.", "limits": "There is no silicon channel, gate metal or fixed charge, and the layer was put at the interface by hand. The potentials have no explicit long-range electrostatics. PET-MAD's energies favour large dipoles more than r²SCAN's do, so it probably exaggerates differences between layers. The slab's free faces can set its gap. The melt's height is fixed by an assumed volume for each oxide, which the added thickness mostly repeats.", "note": "This is one small glass. Its step scatters from glass to glass by 0.6 to 1.2 V, depending on the layer, so only the mean of many is a prediction. A state's shares are of its weight inside VASP's PAW spheres, and another division would give other shares.", "zero_of_the_shifts": "The blank only adds HfO₂ to HfO₂, which should shift nothing, yet its vacuum step lies 0.26 ± 0.05 V from that of the stack with no layer, for an unknown cause. So the zero of these shifts is unsure by about that much, and those from the blank were mostly more negative than the measured ones.", "threshold_shift_of_all_cells_V": {"mean": -0.324, "standard_error": 0.075, "cells": 127, "mean_from_the_stack_with_no_layer": -0.064}, "r2SCAN": {"vacuum_step_hafnia_less_silica_eV": -1.22, "slab_gap_eV": 3.842, "highest_filled_state_shares": {"O": 0.9, "Si": 0.0, "Hf": 0.02, "In": 0.02, "Gd": 0.07}, "lowest_empty_state_shares": {"O": 0.31, "Si": 0.03, "Hf": 0.17, "In": 0.28, "Gd": 0.22}, "threshold_shift_V": -0.168, "largest_force_left_eV_per_angstrom": 0.114, "dopants": {"Gd": {"effective_coordination_number": 5.18, "oxygen_bond_angstrom": 2.29, "share_of_its_oxygens_on_Si": 0.45, "share_of_its_oxygens_on_Hf": 0.61}, "In": {"effective_coordination_number": 5.11, "oxygen_bond_angstrom": 2.168, "share_of_its_oxygens_on_Si": 0.64, "share_of_its_oxygens_on_Hf": 0.36}}, "Si_O_Si_bridges": 40, "oxygens_on_one_Si": 16, "O_O_bonds": 0}, "structure_from_the_learned_potentials": {"cell_angstrom": [10.5, 10.5, 29.0], "elements": "O O O Si O O Si Si O O O O O O Si O O Si Si O O O Si O O Si Si Si Si O O O Si Si O O O O O O O O O Si O Si O O O O O O Si Si Si O Si O Si O Si O O Si O Si Si O O O O O O O Hf O O O Hf O O O Hf O O O O Hf Hf Hf O Hf Hf Hf O Hf Hf O Hf O Hf Hf O O O Hf Hf O O O O O Hf O O O Hf O O O Hf Hf O Hf O Hf Hf O O O O O O O O O Hf O O O O O O O In O Gd Gd O In O O O O O O O O Gd Gd Gd O Gd O", "tags": "00101011101100111000011000001111010101111000110011001100011111110000110021212221121112122211212111211121221221111212221222212111111222112222121211111111111111111111", "positions_angstrom": [[1.993, 1.491, 8.713], [4.124, 2.274, 7.316], [1.729, 9.754, 11.9], [9.264, 4.665, 5.792], [8.836, 9.099, 9.884], [5.684, 2.677, 5.285], [4.82, 9.616, 9.395], [2.237, 5.702, 12.893], [8.174, 1.111, 10.053], [8.797, 4.752, 7.347], [7.437, 7.527, 11.381], [0.457, 5.726, 9.471], [2.145, 7.383, 7.776], [10.11, 0.345, 8.469], [5.8, 7.335, 11.352], [10.022, 6.945, 15.019], [3.349, 3.457, 9.672], [0.971, 0.713, 7.706], [4.201, 2.12, 5.711], [4.209, 0.537, 5.348], [8.827, 8.846, 5.802], [2.974, 4.546, 11.986], [8.684, 10.448, 9.022], [0.707, 1.694, 6.423], [6.186, 9.282, 5.781], [2.077, 8.446, 6.544], [9.853, 7.606, 6.112], [4.667, 9.713, 6.169], [2.433, 3.346, 11.029], [4.109, 0.049, 12.661], [9.941, 8.278, 12.09], [6.704, 4.404, 9.224], [0.854, 7.152, 8.741], [10.155, 4.495, 10.228], [7.365, 2.613, 7.416], [5.2, 7.843, 12.774], [4.688, 10.034, 7.758], [3.466, 10.184, 10.072], [10.042, 8.973, 16.341], [0.978, 8.254, 9.908], [2.599, 1.825, 11.564], [10.065, 7.369, 7.738], [2.804, 2.816, 5.138], [7.881, 3.848, 8.333], [6.436, 1.84, 11.984], [7.04, 0.623, 11.133], [1.689, 9.894, 7.148], [1.978, 3.761, 7.414], [3.285, 6.286, 14.015], [5.129, 8.072, 10.004], [3.549, 8.567, 5.868], [7.71, 10.076, 7.805], [2.984, 0.254, 11.518], [1.002, 8.345, 11.523], [2.926, 2.761, 8.283], [8.186, 3.61, 5.119], [1.425, 3.113, 6.029], [6.002, 10.444, 10.107], [7.504, 3.285, 14.933], [7.792, 10.018, 12.107], [8.516, 8.714, 11.407], [0.852, 3.555, 10.776], [6.802, 8.874, 19.036], [0.619, 8.06, 15.479], [9.304, 6.249, 5.375], [7.235, 2.443, 5.793], [7.643, 9.903, 6.194], [7.726, 0.898, 5.503], [9.131, 3.523, 9.399], [1.844, 7.054, 12.029], [0.268, 4.088, 5.459], [0.856, 7.983, 5.56], [8.317, 4.892, 23.828], [0.392, 1.362, 16.543], [1.773, 3.14, 23.452], [4.291, 3.379, 17.899], [8.315, 1.393, 23.824], [0.301, 10.141, 22.067], [9.688, 8.39, 22.354], [9.217, 10.418, 18.158], [1.899, 4.573, 19.631], [0.299, 3.142, 22.065], [5.717, 4.806, 17.485], [9.392, 6.69, 17.873], [9.5, 4.983, 20.181], [3.024, 10.147, 21.869], [9.372, 8.479, 20.067], [1.773, 10.14, 23.455], [1.774, 6.639, 23.448], [7.024, 6.64, 23.456], [3.884, 8.339, 20.172], [8.23, 7.343, 16.134], [4.44, 8.392, 22.351], [3.268, 10.196, 19.593], [3.068, 8.392, 23.821], [0.269, 1.327, 18.53], [7.943, 10.3, 19.748], [7.456, 9.172, 16.134], [7.02, 3.14, 23.453], [7.152, 1.575, 19.377], [8.27, 3.195, 19.736], [3.051, 6.134, 16.221], [0.625, 1.391, 23.881], [7.262, 1.643, 14.928], [3.068, 4.89, 23.819], [9.687, 1.39, 22.353], [0.078, 8.444, 18.415], [5.876, 8.394, 23.881], [5.549, 3.139, 22.063], [4.216, 1.363, 20.276], [9.603, 1.413, 20.269], [9.84, 3.222, 18.352], [3.438, 3.172, 19.692], [3.026, 6.642, 21.865], [3.972, 6.185, 18.012], [5.552, 6.642, 22.066], [4.435, 1.39, 22.353], [0.626, 4.893, 23.878], [1.517, 7.522, 16.732], [8.275, 10.141, 21.87], [7.023, 10.141, 23.453], [9.685, 4.891, 22.354], [8.318, 8.39, 23.826], [0.32, 5.073, 18.529], [0.627, 8.388, 23.879], [3.069, 6.462, 19.775], [5.504, 8.995, 16.874], [6.997, 4.645, 19.158], [3.741, 2.266, 14.84], [4.282, 7.777, 15.919], [4.363, 4.927, 20.292], [8.274, 6.641, 21.87], [0.302, 6.64, 22.059], [5.875, 4.89, 23.878], [2.172, 1.9, 18.68], [6.682, 6.751, 17.342], [4.438, 4.89, 22.349], [5.874, 1.39, 23.879], [3.021, 3.136, 21.866], [3.066, 1.392, 23.829], [7.484, 6.47, 14.54], [8.271, 3.144, 21.869], [1.179, 6.961, 19.236], [5.554, 10.142, 22.06], [5.539, 5.838, 13.901], [9.064, 3.559, 14.695], [7.767, 6.782, 19.528], [7.0, 3.995, 11.292], [1.511, 8.774, 14.406], [5.298, 1.298, 14.016], [6.669, 3.984, 13.666], [7.037, 3.832, 16.389], [4.723, 5.075, 15.718], [9.143, 4.937, 11.452], [5.686, 5.712, 11.627], [1.317, 9.94, 19.0], [1.665, 4.699, 16.863], [4.261, 10.068, 17.958], [9.418, 5.362, 13.622], [3.685, 8.812, 14.034], [8.927, 0.422, 15.985], [5.074, 10.085, 15.245], [2.553, 2.628, 16.434], [1.001, 5.055, 13.619]]}, "structure_after_r2SCAN": {"cell_angstrom": [10.5, 10.5, 29.0], "elements": "O O O Si O O Si Si O O O O O O Si O O Si Si O O O Si O O Si Si Si Si O O O Si Si O O O O O O O O O Si O Si O O O O O O Si Si Si O Si O Si O Si O O Si O Si Si O O O O O O O Hf O O O Hf O O O Hf O O O O Hf Hf Hf O Hf Hf Hf O Hf Hf O Hf O Hf Hf O O O Hf Hf O O O O O Hf O O O Hf O O O Hf Hf O Hf O Hf Hf O O O O O O O O O Hf O O O O O O O In O Gd Gd O In O O O O O O O O Gd Gd Gd O Gd O", "tags": "00101011101100111000011000001111010101111000110011001100011111110000110021212221121112122211212111211121221221111212221222212111111222112222121211111111111111111111", "positions_angstrom": [[1.993, 1.491, 8.713], [4.124, 2.274, 7.316], [1.725, 9.829, 11.835], [9.264, 4.665, 5.792], [8.813, 9.135, 9.89], [5.684, 2.677, 5.285], [4.822, 9.666, 9.383], [2.211, 5.789, 12.893], [8.164, 1.151, 10.032], [8.797, 4.752, 7.347], [7.426, 7.574, 11.387], [0.463, 5.737, 9.471], [2.145, 7.383, 7.776], [10.11, 0.345, 8.469], [5.785, 7.4, 11.316], [10.006, 7.118, 15.032], [3.333, 3.487, 9.664], [0.971, 0.713, 7.706], [4.201, 2.12, 5.711], [4.209, 0.537, 5.348], [8.827, 8.846, 5.802], [2.942, 4.634, 11.973], [8.677, 10.474, 9.017], [0.707, 1.694, 6.423], [6.186, 9.282, 5.781], [2.077, 8.446, 6.544], [9.853, 7.606, 6.112], [4.667, 9.713, 6.169], [2.416, 3.419, 11.026], [4.121, 0.181, 12.58], [9.933, 8.364, 12.089], [6.68, 4.438, 9.172], [0.854, 7.152, 8.741], [10.146, 4.545, 10.253], [7.365, 2.613, 7.416], [5.175, 7.943, 12.72], [4.688, 10.034, 7.758], [3.458, 10.231, 10.034], [10.048, 9.248, 16.247], [0.946, 8.277, 9.891], [2.56, 1.896, 11.549], [10.065, 7.369, 7.738], [2.804, 2.816, 5.138], [7.881, 3.848, 8.333], [6.464, 1.929, 11.983], [7.029, 0.691, 11.125], [1.689, 9.894, 7.148], [1.978, 3.761, 7.414], [3.234, 6.427, 14.01], [5.144, 8.128, 9.962], [3.549, 8.567, 5.868], [7.71, 10.076, 7.805], [2.97, 0.339, 11.458], [0.987, 8.413, 11.503], [2.926, 2.761, 8.283], [8.186, 3.61, 5.119], [1.425, 3.113, 6.029], [5.972, 10.524, 10.115], [7.472, 3.457, 14.989], [7.774, 10.082, 12.101], [8.498, 8.768, 11.415], [0.83, 3.586, 10.78], [6.86, 9.29, 18.937], [0.59, 8.272, 15.41], [9.304, 6.249, 5.375], [7.235, 2.443, 5.793], [7.643, 9.903, 6.194], [7.726, 0.898, 5.503], [9.096, 3.576, 9.445], [1.824, 7.123, 12.005], [0.268, 4.088, 5.459], [0.856, 7.983, 5.56], [8.345, 5.309, 23.735], [0.522, 1.69, 16.487], [1.801, 3.556, 23.359], [4.303, 3.736, 17.857], [8.343, 1.81, 23.731], [0.33, 10.557, 21.974], [9.716, 8.806, 22.26], [9.273, 10.81, 18.045], [1.924, 4.976, 19.572], [0.328, 3.558, 21.972], [5.728, 5.146, 17.481], [9.403, 7.057, 17.827], [9.536, 5.368, 20.107], [3.052, 10.564, 21.776], [9.424, 8.901, 19.985], [1.802, 10.557, 23.361], [1.802, 7.056, 23.355], [7.052, 7.056, 23.363], [3.894, 8.751, 20.083], [8.219, 7.661, 16.087], [4.468, 8.809, 22.258], [3.298, 10.626, 19.497], [3.096, 8.809, 23.727], [0.319, 1.689, 18.453], [8.013, 10.693, 19.652], [7.468, 9.488, 16.063], [7.049, 3.556, 23.36], [7.228, 1.964, 19.301], [8.335, 3.573, 19.653], [3.067, 6.427, 16.194], [0.653, 1.808, 23.787], [7.143, 1.847, 14.971], [3.096, 5.306, 23.726], [9.716, 1.807, 22.26], [0.118, 8.813, 18.33], [5.905, 8.811, 23.788], [5.578, 3.556, 21.97], [4.26, 1.772, 20.2], [9.657, 1.802, 20.187], [9.906, 3.594, 18.286], [3.447, 3.568, 19.638], [3.054, 7.058, 21.772], [3.986, 6.515, 17.966], [5.58, 7.059, 21.973], [4.463, 1.806, 22.26], [0.655, 5.31, 23.785], [1.531, 7.813, 16.66], [8.304, 10.557, 21.776], [7.051, 10.557, 23.36], [9.714, 5.307, 22.26], [8.346, 8.807, 23.733], [0.359, 5.452, 18.466], [0.655, 8.804, 23.786], [3.088, 6.871, 19.706], [5.517, 9.316, 16.798], [7.043, 5.0, 19.092], [3.761, 2.59, 14.684], [4.278, 8.06, 15.895], [4.386, 5.329, 20.213], [8.302, 7.057, 21.777], [0.33, 7.056, 21.966], [5.904, 5.307, 23.784], [2.214, 2.233, 18.683], [6.672, 7.101, 17.289], [4.467, 5.307, 22.256], [5.902, 1.806, 23.786], [3.049, 3.553, 21.773], [3.095, 1.809, 23.736], [7.475, 6.738, 14.529], [8.3, 3.561, 21.776], [1.208, 7.348, 19.153], [5.582, 10.558, 21.967], [5.567, 6.026, 13.892], [9.074, 3.566, 14.808], [7.781, 7.162, 19.483], [7.02, 4.093, 11.261], [1.44, 8.931, 14.271], [5.266, 1.49, 13.932], [6.797, 4.217, 13.669], [7.016, 4.112, 16.396], [4.741, 5.359, 15.708], [9.162, 5.02, 11.48], [5.652, 5.787, 11.592], [1.356, 10.297, 18.894], [1.676, 5.026, 16.829], [4.29, 10.431, 17.873], [9.368, 5.438, 13.696], [3.648, 8.979, 13.961], [9.027, 0.77, 15.843], [5.046, 10.312, 15.155], [2.602, 2.932, 16.345], [0.969, 5.129, 13.604]]}, "run_times": ["melt and quench of 2 cells with the learned potential PET-MAD, 64 runs (164 atoms): 2,525 to 8,018 s each on 4 vCPUs (AMD EPYC, Intel Xeon).", "r²SCAN relaxation in VASP, 128 runs (164 atoms): 1,011 to 12,956 s each on 16 vCPUs (AMD EPYC, Intel Xeon).", "HSE06 single point in VASP, 4 runs (164 atoms): 1,352 to 2,880 s each on 16 vCPUs (AMD EPYC)."]}